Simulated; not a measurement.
{"formula": "C24H20O10S2", "space_group": "P-1", "property": "Bader charges", "method": {"name": "r²SCAN+rVV10, with Bader's analysis of the density", "program": "our DFT code", "known_error": "In our tests on over 100 crystals, our DFT code's and VASP's mean charges of an element differed by 0.01 e in the median, and by about 0.3 e at most, in perchlorates, where our DFT code's match a calculation with all the electrons."}, "notes": ["Sites are numbered by element in the order of the structure's list, and are given only where an element's atoms differ by 0.05 e or more.", "A Bader charge is not an oxidation state: in a salt it's usually smaller, and in an alloy it also counts how the atoms share the space.", "Our own script averages the atoms' charges, and gives any maximum of the density on a bond between two like atoms of a non-metal or metalloid to those atoms.", "The remaining notes are on the crystal's structure and ground state.", "In a crystal of molecules, the gap in r²SCAN+rVV10 was typically 35 to 45% narrower than by G₀W₀ in our tests."], "values": {"mean_charges_e": {"C": 0.09, "H": 0.21, "O": -1.33, "S": 3.4}, "charges_of_unlike_sites_e": {"C1": 0.0, "C2": -0.03, "C3": -0.2, "C4": 0.0, "C5": 0.01, "C6": -0.02, "C7": -0.02, "C8": 0.0, "C9": 0.68, "C10": -0.01, "C11": 0.0, "C12": 0.67, "H1": 0.1, "H2": 0.09, "H3": 0.68, "H4": 0.09, "H5": 0.13, "H6": 0.12, "H7": 0.07, "H8": 0.09, "H9": 0.11, "H10": 0.67, "O1": -1.4, "O2": -1.21, "O3": -1.4, "O4": -1.42, "O5": -1.21}, "mean_basin_volumes_Å3": {"C": 10.2, "H": 5.1, "O": 16.8, "S": 5.0}}, "structure": {"cell": {"a": 7.006, "b": 8.063, "c": 9.944, "alpha": 104.14, "beta": 104.56, "gamma": 90.2}, "sites": [["C", "2i", 0.0067, 0.0531, 0.4528], ["C", "2i", 0.1348, 0.8245, 0.5688], ["C", "2i", 0.1642, 0.0299, 0.3848], ["C", "2i", 0.1995, 0.2983, 0.8026], ["C", "2i", 0.2607, 0.3981, 0.7235], ["C", "2i", 0.2835, 0.8064, 0.5005], ["C", "2i", 0.2988, 0.9103, 0.4085], ["C", "2i", 0.3107, 0.2305, 0.9105], ["C", "2i", 0.337, 0.6799, 0.077], ["C", "2i", 0.3713, 0.5828, 0.1781], ["C", "2i", 0.4537, 0.4518, 0.7345], ["C", "2i", 0.4852, 0.7581, 0.0306], ["H", "2i", 0.0414, 0.2699, 0.7789], ["H", "2i", 0.1252, 0.7459, 0.641], ["H", "2i", 0.1229, 0.7695, 0.9486], ["H", "2i", 0.1452, 0.438, 0.6447], ["H", "2i", 0.2266, 0.1562, 0.9565], ["H", "2i", 0.2372, 0.527, 0.1904], ["H", "2i", 0.3922, 0.7133, 0.518], ["H", "2i", 0.4176, 0.898, 0.3562], ["H", "2i", 0.4743, 0.5313, 0.6649], ["H", "2i", 0.4878, 0.1401, 0.1228], ["O", "2i", -0.0001, 0.1158, 0.1518], ["O", "2i", 0.1499, 0.694, 0.017], ["O", "2i", 0.2248, 0.3315, 0.3429], ["O", "2i", 0.3538, 0.0821, 0.2066], ["O", "2i", 0.4091, 0.8236, 0.9214], ["S", "2i", 0.1874, 0.1523, 0.2629]], "relaxed_in": "r²SCAN+rVV10", "starting_structure": "a measured one from the Crystallography Open Database"}, "ground_state": {"method": "r²SCAN+rVV10", "program": "our DFT code", "energy_above_hull_meV_per_atom": 244, "magnetic_order": "none"}, "run_times": {"this_property": ["Our DFT code, r²SCAN+rVV10 single point with Bader charges (56 atoms, 84 k-points): 51 s on 16 vCPUs (Intel Xeon)."]}}